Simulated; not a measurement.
{"material": "amorphous SiO₂/largely crystalline HfO₂ with an oxide layer of 75% Li and 25% W", "family": "dipole layers between amorphous silica and largely crystalline hafnia", "design": {"dopant": "Li", "codopant": "W", "share": 25}, "added_cations_1e14_per_cm2": {"Li": 5.44, "W": 1.81}, "method": "Learned potentials made this structure. NEP89 quenched the two films, and PET-MAD relaxed them, and then, with every mass set to 25 u, melted the middle of the stack at 5000 K, held it at 3200 K for 4.5 ps, cooled it to 1400 K in 9 ps and then to 100 K, and relaxed it. r²SCAN at 500 eV (PAW, Γ point, dipole correction) then relaxed it for up to 12 steps, towards 0.12 eV/Å. Atoms tagged 0 stayed where the potentials put them, and those tagged 2 moved as one body. The undoped stacks' and crystalline oxides' values were calculated beforehand in the DFT code, with the same PAW files. A threshold shift is the vacuum step of a blank, which is the same stack with a layer of HfO₂, less this stack's.", "check_against_measurements": "This method missed its check: for six elements, differences between mean shifts were 0.32 V off, where 0.25 was allowed and predicting no change gives 0.44. That supports a large change's direction, and not its size. The other quantities are unchecked. No measured shift was compared for Li. No measured shift was compared for W.", "limits": "There is no silicon channel, gate metal or fixed charge, and the layer was put at the interface by hand. The potentials have no explicit long-range electrostatics. PET-MAD's energies favour large dipoles more than r²SCAN's do, so it probably exaggerates differences between layers. The slab's free faces can set its gap. The melt's height is fixed by an assumed volume for each oxide, which the added thickness mostly repeats.", "note": "This is one small glass. Its step scatters from glass to glass by 0.6 to 1.2 V, depending on the layer, so only the mean of many is a prediction. A state's shares are as the DFT code divides it among the atoms, and another division would give other shares.", "zero_of_the_shifts": "The blank only adds HfO₂ to HfO₂, which should shift nothing, yet its vacuum step lies 0.26 ± 0.05 V from that of the stack with no layer, for an unknown cause. So the zero of these shifts is unsure by about that much, and those from the blank were mostly more negative than the measured ones.", "threshold_shift_of_all_cells_V": {"mean": -0.741, "standard_error": 0.079, "cells": 127, "mean_from_the_stack_with_no_layer": -0.474}, "r2SCAN": {"vacuum_step_hafnia_less_silica_eV": -1.376, "slab_gap_eV": 3.832, "highest_filled_state_shares": {"Si": 0.0, "O": 0.95, "Hf": 0.05, "Li": 0.0, "W": 0.0}, "lowest_empty_state_shares": {"Si": 0.03, "O": 0.39, "Hf": 0.03, "Li": 0.0, "W": 0.55}, "threshold_shift_V": -0.318, "largest_force_left_eV_per_angstrom": 0.064, "dopants": {"Li": {"effective_coordination_number": 3.11, "oxygen_bond_angstrom": 1.965, "share_of_its_oxygens_on_Si": 0.42, "share_of_its_oxygens_on_Hf": 0.63}, "W": {"effective_coordination_number": 4.22, "oxygen_bond_angstrom": 1.823, "share_of_its_oxygens_on_Si": 0.4, "share_of_its_oxygens_on_Hf": 0.3}}, "Si_O_Si_bridges": 40, "oxygens_on_one_Si": 16, "O_O_bonds": 0}, "structure_from_the_learned_potentials": {"cell_angstrom": [10.5, 10.5, 28.0], "elements": "Si O O O O O Si O O O O O Si Si O Si O O O Si O O O Si O Si Si Si O O Si Si O Si Si Si O O O Si Si O Si O O Si O O O O O Si O Si O O O O Si O Si O Si O O O O O O O O O O O O O O O Hf Hf O O O O O Hf Hf Hf Hf O O O O O O O Hf O Hf Hf O Hf O Hf Hf O O O O O Hf O O O O O O Hf O O O Hf O O Hf Hf O Hf O O Hf O Hf Hf O Hf O O O O O O Hf Hf O Li O O Li O O W O W O Li O Li O Li Li", "tags": "11011111001111111000010010000111011000100000100000101010101000101110011111122212122121211121221121222221222111211212211212111112221221221112221111111111111111111", "positions_angstrom": [[9.719, 1.053, 11.377], [9.728, 3.333, 14.172], [5.498, 1.942, 7.619], [5.866, 6.386, 10.735], [7.416, 4.404, 11.334], [3.544, 7.401, 10.006], [2.393, 6.536, 9.277], [1.732, 2.5, 14.554], [8.62, 5.064, 6.519], [3.021, 6.167, 7.825], [4.249, 0.815, 12.173], [2.358, 5.814, 15.025], [5.055, 7.788, 10.435], [7.059, 2.839, 11.644], [4.817, 5.864, 14.011], [8.893, 8.898, 17.611], [2.876, 5.688, 12.386], [2.45, 4.68, 5.616], [6.457, 4.384, 7.848], [3.416, 8.642, 6.08], [3.221, 0.674, 7.259], [8.078, 5.859, 9.16], [1.993, 8.897, 6.876], [6.089, 3.212, 6.797], [8.781, 8.626, 13.831], [8.752, 9.887, 7.141], [2.376, 6.126, 6.31], [6.188, 8.374, 7.631], [5.011, 3.895, 5.793], [3.709, 1.428, 9.675], [2.284, 4.476, 11.532], [6.558, 2.146, 14.652], [9.232, 0.253, 5.842], [7.431, 5.894, 10.648], [0.563, 2.792, 13.452], [0.744, 7.982, 7.403], [3.233, 3.182, 7.612], [9.786, 8.64, 7.314], [1.094, 7.515, 8.959], [7.53, 5.58, 7.635], [8.826, 3.444, 6.42], [0.48, 1.343, 7.459], [0.002, 1.269, 5.9], [3.533, 9.895, 5.05], [1.977, 5.189, 10.089], [3.462, 3.5, 6.012], [7.404, 2.807, 5.949], [4.726, 8.61, 7.013], [8.807, 0.345, 8.46], [3.287, 2.171, 5.106], [7.521, 5.884, 13.884], [3.953, 1.818, 8.161], [8.27, 1.827, 11.547], [2.821, 0.724, 5.653], [3.418, 3.309, 11.45], [9.991, 2.781, 5.493], [5.804, 2.428, 10.724], [9.069, 2.975, 7.962], [3.265, 6.326, 13.792], [6.768, 6.92, 7.213], [9.789, 1.638, 8.52], [0.836, 6.633, 6.472], [4.279, 1.987, 11.081], [7.237, 9.408, 6.967], [4.93, 8.772, 11.714], [10.336, 1.773, 10.022], [9.51, 9.996, 11.268], [3.229, 7.18, 5.399], [1.272, 0.677, 5.139], [8.243, 6.944, 11.574], [7.058, 3.357, 15.55], [5.963, 8.494, 9.249], [0.938, 2.008, 18.391], [1.125, 5.127, 18.206], [8.991, 1.982, 19.276], [10.136, 5.49, 22.901], [2.079, 5.495, 22.94], [7.647, 3.747, 21.132], [4.632, 7.364, 18.589], [0.931, 0.24, 22.521], [3.064, 0.016, 14.354], [10.173, 3.739, 20.944], [2.08, 8.989, 22.94], [7.425, 0.782, 14.836], [4.88, 5.501, 22.882], [10.397, 0.373, 18.852], [3.511, 8.994, 21.406], [10.332, 3.601, 18.771], [3.165, 1.712, 15.7], [0.939, 9.123, 18.99], [4.882, 2.001, 22.884], [9.94, 6.11, 14.688], [10.173, 7.241, 20.944], [4.922, 7.246, 20.924], [3.152, 0.443, 17.193], [4.665, 6.298, 16.732], [8.764, 5.497, 21.428], [3.522, 3.512, 16.942], [8.763, 1.997, 21.428], [0.931, 7.242, 22.523], [7.649, 7.249, 21.133], [6.172, 0.249, 22.516], [4.88, 8.999, 22.88], [2.724, 5.494, 16.912], [0.932, 3.741, 22.523], [2.393, 0.241, 21.122], [4.921, 3.744, 20.927], [6.501, 6.87, 18.786], [9.235, 5.47, 19.394], [3.784, 5.433, 19.161], [6.173, 3.748, 22.515], [7.552, 6.029, 16.347], [9.765, 10.184, 17.028], [7.32, 5.499, 22.945], [5.072, 9.003, 17.414], [2.395, 3.744, 21.125], [10.136, 8.998, 22.9], [7.649, 5.445, 18.195], [3.671, 9.005, 19.388], [2.082, 1.991, 22.94], [5.082, 1.588, 15.134], [6.173, 7.249, 22.512], [6.126, 0.879, 17.702], [9.143, 4.028, 17.198], [4.617, 3.671, 18.726], [8.659, 4.57, 15.283], [2.39, 7.282, 17.816], [3.512, 1.994, 21.408], [7.323, 2.001, 22.95], [7.645, 0.251, 21.134], [6.18, 10.061, 16.053], [7.32, 9.0, 22.946], [3.511, 5.496, 21.408], [4.552, 0.192, 18.671], [2.392, 7.244, 21.121], [8.763, 9.0, 21.426], [9.67, 7.46, 17.578], [3.204, 7.941, 13.639], [3.818, 1.981, 19.331], [4.92, 0.247, 20.927], [10.14, 1.991, 22.896], [10.171, 0.238, 20.941], [0.586, 7.152, 18.908], [6.059, 6.828, 15.236], [5.706, 8.675, 14.694], [8.027, 9.144, 11.857], [0.21, 7.266, 12.365], [0.167, 1.43, 12.65], [9.04, 10.211, 15.064], [8.725, 9.312, 19.183], [6.455, 2.842, 13.161], [9.246, 7.019, 13.287], [6.511, 3.83, 18.396], [3.499, 9.627, 12.836], [1.002, 3.869, 12.288], [7.496, 2.206, 17.966], [7.66, 8.864, 16.574], [2.36, 9.179, 17.716], [2.113, 9.63, 11.838], [0.44, 8.78, 11.21], [6.101, 4.968, 12.976]]}, "structure_after_r2SCAN": {"cell_angstrom": [10.5, 10.5, 28.0], "elements": "Si O O O O O Si O O O O O Si Si O Si O O O Si O O O Si O Si Si Si O O Si Si O Si Si Si O O O Si Si O Si O O Si O O O O O Si O Si O O O O Si O Si O Si O O O O O O O O O O O O O O O Hf Hf O O O O O Hf Hf Hf Hf O O O O O O O Hf O Hf Hf O Hf O Hf Hf O O O O O Hf O O O O O O Hf O O O Hf O O Hf Hf O Hf O O Hf O Hf Hf O Hf O O O O O O Hf Hf O Li O O Li O O W O W O Li O Li O Li Li", "tags": "11011111001111111000010010000111011000100000100000101010101000101110011111122212122121211121221121222221222111211212211212111112221221221112221111111111111111111", "positions_angstrom": [[9.867, 1.239, 11.402], [9.956, 3.555, 14.208], [5.498, 1.942, 7.619], [5.988, 6.488, 10.747], [7.641, 4.581, 11.308], [3.637, 7.501, 9.969], [2.469, 6.617, 9.279], [1.95, 2.698, 14.559], [8.62, 5.064, 6.519], [3.021, 6.167, 7.825], [4.589, 0.961, 12.164], [2.648, 6.008, 15.024], [5.141, 7.874, 10.446], [7.224, 3.036, 11.605], [5.097, 6.147, 13.979], [9.219, 9.381, 17.556], [3.147, 5.842, 12.392], [2.45, 4.68, 5.616], [6.457, 4.384, 7.848], [3.416, 8.642, 6.08], [3.221, 0.674, 7.259], [8.148, 5.924, 9.106], [1.993, 8.897, 6.876], [6.089, 3.212, 6.797], [8.983, 8.863, 13.71], [8.752, 9.887, 7.141], [2.376, 6.126, 6.31], [6.188, 8.374, 7.631], [5.011, 3.895, 5.793], [3.823, 1.51, 9.71], [2.514, 4.622, 11.569], [6.819, 2.512, 14.613], [9.232, 0.253, 5.842], [7.57, 6.056, 10.61], [0.767, 2.986, 13.476], [0.744, 7.982, 7.403], [3.233, 3.182, 7.612], [9.786, 8.64, 7.314], [1.142, 7.551, 8.957], [7.53, 5.58, 7.635], [8.826, 3.444, 6.42], [0.48, 1.343, 7.459], [0.002, 1.269, 5.9], [3.533, 9.895, 5.05], [2.129, 5.288, 10.136], [3.462, 3.5, 6.012], [7.404, 2.807, 5.949], [4.726, 8.61, 7.013], [8.807, 0.345, 8.46], [3.287, 2.171, 5.106], [7.79, 6.15, 13.771], [3.953, 1.818, 8.161], [8.414, 1.994, 11.594], [2.821, 0.724, 5.653], [3.617, 3.425, 11.473], [9.991, 2.781, 5.493], [5.991, 2.611, 10.658], [9.069, 2.975, 7.962], [3.523, 6.538, 13.778], [6.768, 6.92, 7.213], [9.789, 1.638, 8.52], [0.836, 6.633, 6.472], [4.488, 2.122, 11.059], [7.237, 9.408, 6.967], [5.076, 8.873, 11.707], [10.402, 1.877, 9.983], [9.7, 10.18, 11.285], [3.229, 7.18, 5.399], [1.272, 0.677, 5.139], [8.409, 7.16, 11.443], [7.32, 3.75, 15.476], [6.027, 8.558, 9.238], [1.284, 2.48, 18.309], [1.486, 5.564, 18.193], [9.356, 2.446, 19.225], [10.529, 5.961, 22.851], [2.472, 5.967, 22.89], [8.04, 4.219, 21.082], [4.998, 7.826, 18.536], [1.324, 0.712, 22.471], [3.435, 0.287, 14.421], [10.567, 4.211, 20.894], [2.473, 9.461, 22.89], [7.711, 1.169, 14.756], [5.274, 5.973, 22.832], [10.758, 0.839, 18.783], [3.905, 9.466, 21.356], [10.671, 4.062, 18.716], [3.456, 2.115, 15.725], [1.281, 9.569, 18.938], [5.275, 2.472, 22.834], [10.228, 6.392, 14.525], [10.566, 7.713, 20.894], [5.315, 7.718, 20.873], [3.479, 0.881, 17.213], [4.996, 6.753, 16.664], [9.157, 5.969, 21.378], [3.903, 3.926, 16.916], [9.157, 2.469, 21.378], [1.325, 7.714, 22.472], [8.042, 7.721, 21.082], [6.565, 0.721, 22.466], [5.274, 9.47, 22.83], [3.078, 5.897, 16.919], [1.326, 4.213, 22.473], [2.786, 0.713, 21.072], [5.314, 4.216, 20.877], [6.886, 7.404, 18.687], [9.614, 5.946, 19.344], [4.176, 5.878, 19.094], [6.567, 4.22, 22.465], [7.873, 6.47, 16.223], [10.136, 10.632, 16.976], [7.714, 5.971, 22.895], [5.399, 9.453, 17.358], [2.789, 4.216, 21.075], [10.53, 9.469, 22.85], [8.056, 5.998, 18.098], [4.043, 9.461, 19.341], [2.476, 2.462, 22.89], [5.366, 1.947, 15.143], [6.567, 7.721, 22.462], [6.48, 1.328, 17.636], [9.493, 4.51, 17.132], [5.041, 4.132, 18.676], [8.952, 4.922, 15.213], [2.736, 7.718, 17.766], [3.906, 2.466, 21.358], [7.717, 2.472, 22.9], [8.039, 0.722, 21.084], [6.443, 10.471, 15.964], [7.714, 9.472, 22.896], [3.905, 5.968, 21.358], [4.937, 0.656, 18.646], [2.786, 7.716, 21.071], [9.156, 9.472, 21.376], [9.96, 7.915, 17.549], [3.406, 8.152, 13.68], [4.23, 2.452, 19.29], [5.313, 0.719, 20.877], [10.534, 2.463, 22.846], [10.565, 0.709, 20.891], [0.928, 7.61, 18.851], [6.343, 7.185, 15.129], [5.972, 9.046, 14.619], [8.172, 9.299, 11.659], [0.411, 7.511, 12.186], [0.334, 1.646, 12.65], [9.266, 10.512, 14.956], [9.06, 9.799, 19.126], [6.599, 3.135, 13.11], [9.466, 7.276, 13.139], [6.926, 4.373, 18.343], [3.768, 9.85, 12.916], [1.223, 4.06, 12.333], [7.848, 2.686, 17.898], [8.002, 9.381, 16.495], [2.729, 9.612, 17.69], [2.343, 9.929, 11.977], [0.718, 9.104, 11.226], [6.345, 5.18, 12.974]]}, "run_times": ["melt and quench of 2 cells with the learned potential PET-MAD, 64 runs (161 atoms): 2,930 to 5,419 s each on 4 vCPUs (AMD EPYC, Intel Xeon).", "r²SCAN relaxation, 127 runs (161 atoms): 95 to 744 s each on 16 vCPUs (AMD EPYC, Intel Xeon).", "HSE06 single point, 4 runs (161 atoms): 447 to 603 s each on 16 vCPUs (AMD EPYC, Intel Xeon)."]}